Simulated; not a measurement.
{"formula": "B4C", "space_group": "Cm", "property": "relaxed structure and ground state", "method": {"name": "r²SCAN+rVV10", "program": "dft", "in_general": "The crystal is relaxed with density functional theory in a plane-wave PAW code, using r²SCAN+rVV10, with spin. That is r²SCAN, a meta-GGA functional, with the nonlocal rVV10 term for dispersion forces. DFT starts from a learned potential's guess (PET-MAD or PET-OMat) where that lies near the starting structure, and from the starting structure too where the guess goes far. A few collinear magnetic orders are tried wherever a moment survives, and the relaxation keeps the starting symmetry unless such an order lowers it. All this is at 0 K, for perfectly ordered crystals, without zero-point energy, spin–orbit coupling or a Hubbard U.", "caveats": ["Real boron carbide has mostly B₁₁C icosahedra and C–B–C chains, and is rhombohedral because the C takes different places in different icosahedra. In this ordered monoclinic model it always takes the same."]}, "structure": {"cell": {"a": 8.746, "b": 5.59, "c": 5.04, "beta": 118.78}, "sites": [["B", "2a", 0, 0, 0], ["B", "2a", 0.1852, 0, 0.6571], ["B", "2a", 0.3833, 0, 0.6314], ["B", "2a", 0.6939, 0, 0.8084], ["B", "4b", 0.0248, 0.1625, 0.3242], ["B", "4b", 0.1327, 0.2569, 0.1186], ["B", "4b", 0.2509, 0.2544, 0.5143], ["B", "4b", 0.3566, 0.161, 0.304], ["C", "2a", 0.1965, 0, 0.9944], ["C", "2a", 0.5727, 0, 0.9233], ["C", "2a", 0.8179, 0, 0.701]], "relaxed_in": "r²SCAN+rVV10", "starting_structure": "a calculated one from the Materials Project", "before_relaxation": {"space_group": "Cm", "cell": {"a": 8.755, "b": 5.594, "c": 5.046, "beta": 118.8}, "sites": [["B", "2a", 0, 0, 0], ["B", "2a", 0.1852, 0, 0.6566], ["B", "2a", 0.3833, 0, 0.631], ["B", "2a", 0.6939, 0, 0.8082], ["B", "4b", 0.0248, 0.1625, 0.3239], ["B", "4b", 0.1327, 0.2569, 0.1184], ["B", "4b", 0.2509, 0.2544, 0.5141], ["B", "4b", 0.3566, 0.161, 0.3039], ["C", "2a", 0.1964, 0, 0.9943], ["C", "2a", 0.5729, 0, 0.9228], ["C", "2a", 0.8176, 0, 0.7012]]}}, "values": {"volume_Å3_per_atom": 7.2, "density_g_per_cm3": 2.55, "formation_energy_eV_per_atom": -0.13, "cohesive_energy_eV_per_atom": 6.71, "band_gap_eV": 3.19, "least_direct_gap_eV": 3.46, "magnetic_order": "none"}, "notes_on_the_results": {"notes": ["Relaxed B₄C: space group Cm, 15 atoms in the primitive cell, 7.20 Å³ per atom, 2.55 g/cm³", "Neighbours: B1 and B6 have 2 C at 1.58 to 1.76 Å and 4 B at 1.75 to 1.80 Å. B2, B3 and B7 have 1 C at 1.60 to 1.65 Å and 5 B at 1.75 to 1.83 Å. B4 has 2 C at 1.43 Å (179° apart). B5 has 6 B at 1.73 to 1.83 Å. B8 has 5 B (1 at 1.73, 2 at 1.79 and 2 at 1.80 Å) and 1 C at 1.76 Å. C1 has 6 B (1 at 1.65, 1 at 1.73 and 4 at 1.76 Å). C2 and C3 have 4 B at 1.43 to 1.61 Å.", "Formation energy: −0.130 eV per atom, from α-rhombohedral B (space group R-3m) and graphite (space group P6_3/mmc).", "Cohesive energy: 6.71 eV per atom, from free atoms. The elements' own are B 6.30, C 7.71.", "Magnetism: no moments survive from a start with parallel spins.", "Band gap (r²SCAN+rVV10): 3.19 eV, indirect, from the zone-boundary point k = (1, 0, 0) to the zone-boundary point k = (0, 0, 0.5). The least direct gap is 3.46 eV, at the zone-boundary point k = (0, 0, 0.5). Here k is in the reciprocal axes of the conventional cell."]}, "run_times": {"this_calculation": ["The learned potential PET-MAD, first guess at the structure, which DFT may not use (15 atoms): 10 s on 4 vCPUs (AMD EPYC).", "r²SCAN+rVV10 single point (15 atoms, 80 k-points, spin-polarised): 68 s on 4 vCPUs (Intel Xeon).", "r²SCAN+rVV10 single point (15 atoms, 392 k-points): 5 s on 16 vCPUs (Intel Xeon).", "r²SCAN+rVV10 relaxation (15 atoms, 80 k-points, 7 steps): 13 s on 16 vCPUs (Intel Xeon).", "r²SCAN+rVV10 single point with band energies (15 atoms, 80 k-points, bands at 151 k-points): 8 s on 16 vCPUs (AMD EPYC).", "r²SCAN+rVV10 single point with band energies (15 atoms, 80 k-points, bands at 22 k-points): 9 s on 4 vCPUs (Intel Xeon).", "Together these used 13 vCPU-minutes."]}}